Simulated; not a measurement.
{"series": "H₂S splitting across the bonds of phosphosilicate glass with one P to eight Si", "what_changes": "the bond", "about": "These values are gathered from the members' own records, and the series may have further members that aren't given here. A pair of members is compared in the methods that have both. The methods disagree on it if two put it in opposite orders, each by more than any stated margin, and it's otherwise too close to tell if one is within that margin. Signs are counted likewise. A percentage is null where the mean size is within the margin. Agreement between methods doesn't show that they're right.", "quantities": [{"quantity": "the lowest top over the free gas, in eV", "methods_and_checks": ["Plane-wave PAW DFT in VASP 6.6.1, at Γ, in periodic amorphous cells with no surface, which a learned potential quenched or annealed and DFT relaxed. The learned potential PET-MAD searched the bonds, and r²SCAN+rVV10 repeated a few. The other methods are single points at its structures. A molecule H–Y splits across a bond M–X, to give M–Y and X–H. It reacts, with no second one to help it, and energies have no zero-point term. A top is a path's highest saddle, and its barrier counts from the lowest minimum found before it, inside the film. A lowest value is among the few bonds that DFT repeated, and a typical one is a mean over about three near the potential's median. Energies over the free gas include the strain of making room in a cell of fixed volume, which a surface would spare, and which can outweigh the bonds' own energies in a dense film or for a large molecule. At a metal, Y usually ends among several cations, of which M is only one and needn't be the nearest, so a film's different bonds can give much the same products. In a silicate X may have no second Si, so that the reaction there cuts no bridge between two Si. These reactions missed our thin check against measurements: the lowest energies of reaction were about 1.1 eV (530%) too low, the measured ones lay between our lowest and typical ones, and one of three orders was wrong. In small molecules all four functionals put such tops about 0.2 eV (15%) under CCSD(T)'s, so their agreement doesn't bound the error. A typical value is also unsure by about 0.2 eV (11 to 27%), from the choice of bonds. In films with a metal, a harder search moved values by up to 0.4 eV (about half their size), and a large molecule's typical ones by far more."], "members": [{"member": "P–O", "note": "The path's stretches weren't all joined by saddles' own descents, so it may have a further hump.", "r²SCAN+rVV10": 1.33, "r²SCAN": 1.66, "rev-vdW-DF2": 1.26, "PBE0-D3(BJ)": 1.31}, {"member": "Si–O", "r²SCAN+rVV10": 1.02, "r²SCAN": 1.34, "rev-vdW-DF2": 0.99, "PBE0-D3(BJ)": 1.03}], "agreement": {"margin": 0.1, "all methods": {"on_each_member's_sign": {"agree": 2, "disagree": 0}, "on_each_pair's_order": {"agree": 1, "disagree": 0}}, "r²SCAN against r²SCAN+rVV10": {"on_each_member's_sign": {"agree": 2, "disagree": 0}, "on_each_pair's_order": {"agree": 1, "disagree": 0}, "mean_difference": 0.325, "mean_absolute_difference_as_percent_of_the_mean_size": 27.7, "mean_absolute_difference_in_changes_between_members_as_percent_of_their_mean_size": 3.2}, "rev-vdW-DF2 against r²SCAN+rVV10": {"on_each_member's_sign": {"agree": 2, "disagree": 0}, "on_each_pair's_order": {"agree": 1, "disagree": 0}, "mean_difference": -0.05, "mean_absolute_difference_as_percent_of_the_mean_size": 4.3, "mean_absolute_difference_in_changes_between_members_as_percent_of_their_mean_size": 12.9}, "PBE0-D3(BJ) against r²SCAN+rVV10": {"on_each_member's_sign": {"agree": 2, "disagree": 0}, "on_each_pair's_order": {"agree": 1, "disagree": 0}, "mean_difference": -0.005, "mean_absolute_difference_as_percent_of_the_mean_size": 1.3, "mean_absolute_difference_in_changes_between_members_as_percent_of_their_mean_size": 9.7}}}, {"quantity": "the barrier at the bond with the lowest top, in eV", "methods_and_checks": ["Plane-wave PAW DFT in VASP 6.6.1, at Γ, in periodic amorphous cells with no surface, which a learned potential quenched or annealed and DFT relaxed. The learned potential PET-MAD searched the bonds, and r²SCAN+rVV10 repeated a few. The other methods are single points at its structures. A molecule H–Y splits across a bond M–X, to give M–Y and X–H. It reacts, with no second one to help it, and energies have no zero-point term. A top is a path's highest saddle, and its barrier counts from the lowest minimum found before it, inside the film. A lowest value is among the few bonds that DFT repeated, and a typical one is a mean over about three near the potential's median. Energies over the free gas include the strain of making room in a cell of fixed volume, which a surface would spare, and which can outweigh the bonds' own energies in a dense film or for a large molecule. At a metal, Y usually ends among several cations, of which M is only one and needn't be the nearest, so a film's different bonds can give much the same products. In a silicate X may have no second Si, so that the reaction there cuts no bridge between two Si. These reactions missed our thin check against measurements: the lowest energies of reaction were about 1.1 eV (530%) too low, the measured ones lay between our lowest and typical ones, and one of three orders was wrong. In small molecules all four functionals put such tops about 0.2 eV (15%) under CCSD(T)'s, so their agreement doesn't bound the error. A typical value is also unsure by about 0.2 eV (11 to 27%), from the choice of bonds. In films with a metal, a harder search moved values by up to 0.4 eV (about half their size), and a large molecule's typical ones by far more."], "members": [{"member": "P–O", "note": "The path's stretches weren't all joined by saddles' own descents, so it may have a further hump.", "r²SCAN+rVV10": 1.76, "r²SCAN": 1.77, "rev-vdW-DF2": 1.63, "PBE0-D3(BJ)": 1.74}, {"member": "Si–O", "r²SCAN+rVV10": 1.36, "r²SCAN": 1.37, "rev-vdW-DF2": 1.26, "PBE0-D3(BJ)": 1.38}], "agreement": {"margin": 0.1, "all methods": {"on_each_member's_sign": {"agree": 2, "disagree": 0}, "on_each_pair's_order": {"agree": 1, "disagree": 0}}, "r²SCAN against r²SCAN+rVV10": {"on_each_member's_sign": {"agree": 2, "disagree": 0}, "on_each_pair's_order": {"agree": 1, "disagree": 0}, "mean_difference": 0.01, "mean_absolute_difference_as_percent_of_the_mean_size": 0.6, "mean_absolute_difference_in_changes_between_members_as_percent_of_their_mean_size": 0.0}, "rev-vdW-DF2 against r²SCAN+rVV10": {"on_each_member's_sign": {"agree": 2, "disagree": 0}, "on_each_pair's_order": {"agree": 1, "disagree": 0}, "mean_difference": -0.115, "mean_absolute_difference_as_percent_of_the_mean_size": 7.4, "mean_absolute_difference_in_changes_between_members_as_percent_of_their_mean_size": 7.5}, "PBE0-D3(BJ) against r²SCAN+rVV10": {"on_each_member's_sign": {"agree": 2, "disagree": 0}, "on_each_pair's_order": {"agree": 1, "disagree": 0}, "mean_difference": 0.0, "mean_absolute_difference_as_percent_of_the_mean_size": 1.3, "mean_absolute_difference_in_changes_between_members_as_percent_of_their_mean_size": 10.0}}}, {"quantity": "the lowest energy of reaction, in eV", "methods_and_checks": ["Plane-wave PAW DFT in VASP 6.6.1, at Γ, in periodic amorphous cells with no surface, which a learned potential quenched or annealed and DFT relaxed. The learned potential PET-MAD searched the bonds, and r²SCAN+rVV10 repeated a few. The other methods are single points at its structures. A molecule H–Y splits across a bond M–X, to give M–Y and X–H. It reacts, with no second one to help it, and energies have no zero-point term. A top is a path's highest saddle, and its barrier counts from the lowest minimum found before it, inside the film. A lowest value is among the few bonds that DFT repeated, and a typical one is a mean over about three near the potential's median. Energies over the free gas include the strain of making room in a cell of fixed volume, which a surface would spare, and which can outweigh the bonds' own energies in a dense film or for a large molecule. At a metal, Y usually ends among several cations, of which M is only one and needn't be the nearest, so a film's different bonds can give much the same products. In a silicate X may have no second Si, so that the reaction there cuts no bridge between two Si. These reactions missed our thin check against measurements: the lowest energies of reaction were about 1.1 eV (530%) too low, the measured ones lay between our lowest and typical ones, and one of three orders was wrong. In small molecules all four functionals put such tops about 0.2 eV (15%) under CCSD(T)'s, so their agreement doesn't bound the error. A typical value is also unsure by about 0.2 eV (11 to 27%), from the choice of bonds. In films with a metal, a harder search moved values by up to 0.4 eV (about half their size), and a large molecule's typical ones by far more."], "members": [{"member": "P–O", "r²SCAN+rVV10": -0.21, "r²SCAN": 0.1, "rev-vdW-DF2": -0.24, "PBE0-D3(BJ)": -0.26}, {"member": "Si–O", "r²SCAN+rVV10": 0.07, "r²SCAN": 0.38, "rev-vdW-DF2": 0.11, "PBE0-D3(BJ)": 0.02}], "agreement": {"margin": 0.1, "all methods": {"on_each_member's_sign": {"agree": 0, "disagree": 0, "too_close_to_tell": 2}, "on_each_pair's_order": {"agree": 1, "disagree": 0}}, "r²SCAN against r²SCAN+rVV10": {"on_each_member's_sign": {"agree": 0, "disagree": 0, "too_close_to_tell": 2}, "on_each_pair's_order": {"agree": 1, "disagree": 0}, "mean_difference": 0.31, "mean_absolute_difference_as_percent_of_the_mean_size": 221.4, "mean_absolute_difference_in_changes_between_members_as_percent_of_their_mean_size": 0.0}, "rev-vdW-DF2 against r²SCAN+rVV10": {"on_each_member's_sign": {"agree": 1, "disagree": 0, "too_close_to_tell": 1}, "on_each_pair's_order": {"agree": 1, "disagree": 0}, "mean_difference": 0.005, "mean_absolute_difference_as_percent_of_the_mean_size": 25.0, "mean_absolute_difference_in_changes_between_members_as_percent_of_their_mean_size": 25.0}, "PBE0-D3(BJ) against r²SCAN+rVV10": {"on_each_member's_sign": {"agree": 1, "disagree": 0, "too_close_to_tell": 1}, "on_each_pair's_order": {"agree": 1, "disagree": 0}, "mean_difference": -0.05, "mean_absolute_difference_as_percent_of_the_mean_size": 35.7, "mean_absolute_difference_in_changes_between_members_as_percent_of_their_mean_size": 0.0}}}, {"quantity": "a typical top over the free gas, in eV", "methods_and_checks": ["Plane-wave PAW DFT in VASP 6.6.1, at Γ, in periodic amorphous cells with no surface, which a learned potential quenched or annealed and DFT relaxed. The learned potential PET-MAD searched the bonds, and r²SCAN+rVV10 repeated a few. The other methods are single points at its structures. A molecule H–Y splits across a bond M–X, to give M–Y and X–H. It reacts, with no second one to help it, and energies have no zero-point term. A top is a path's highest saddle, and its barrier counts from the lowest minimum found before it, inside the film. A lowest value is among the few bonds that DFT repeated, and a typical one is a mean over about three near the potential's median. Energies over the free gas include the strain of making room in a cell of fixed volume, which a surface would spare, and which can outweigh the bonds' own energies in a dense film or for a large molecule. At a metal, Y usually ends among several cations, of which M is only one and needn't be the nearest, so a film's different bonds can give much the same products. In a silicate X may have no second Si, so that the reaction there cuts no bridge between two Si. These reactions missed our thin check against measurements: the lowest energies of reaction were about 1.1 eV (530%) too low, the measured ones lay between our lowest and typical ones, and one of three orders was wrong. In small molecules all four functionals put such tops about 0.2 eV (15%) under CCSD(T)'s, so their agreement doesn't bound the error. A typical value is also unsure by about 0.2 eV (11 to 27%), from the choice of bonds. In films with a metal, a harder search moved values by up to 0.4 eV (about half their size), and a large molecule's typical ones by far more."], "members": [{"member": "P–O", "note": "It's over 3 bonds. A doubt at one of them: The path's stretches weren't all joined by saddles' own descents, so it may have a further hump. A doubt at one of them: The path's stretches weren't all joined by saddles' own descents, so it may have a further hump. The path's own end is only 0.15 eV under its top, so the way on to the products' lowest form may pass higher. A doubt at one of them: The path's stretches weren't all joined by saddles' own descents, so it may have a further hump.", "r²SCAN+rVV10": 1.94, "r²SCAN": 2.3, "rev-vdW-DF2": 1.88, "PBE0-D3(BJ)": 1.94}, {"member": "Si–O", "note": "It's over 3 bonds.", "r²SCAN+rVV10": 2.31, "r²SCAN": 2.67, "rev-vdW-DF2": 2.19, "PBE0-D3(BJ)": 2.33}], "agreement": {"margin": 0.1, "all methods": {"on_each_member's_sign": {"agree": 2, "disagree": 0}, "on_each_pair's_order": {"agree": 1, "disagree": 0}}, "r²SCAN against r²SCAN+rVV10": {"on_each_member's_sign": {"agree": 2, "disagree": 0}, "on_each_pair's_order": {"agree": 1, "disagree": 0}, "mean_difference": 0.36, "mean_absolute_difference_as_percent_of_the_mean_size": 16.9, "mean_absolute_difference_in_changes_between_members_as_percent_of_their_mean_size": 0.0}, "rev-vdW-DF2 against r²SCAN+rVV10": {"on_each_member's_sign": {"agree": 2, "disagree": 0}, "on_each_pair's_order": {"agree": 1, "disagree": 0}, "mean_difference": -0.09, "mean_absolute_difference_as_percent_of_the_mean_size": 4.2, "mean_absolute_difference_in_changes_between_members_as_percent_of_their_mean_size": 16.2}, "PBE0-D3(BJ) against r²SCAN+rVV10": {"on_each_member's_sign": {"agree": 2, "disagree": 0}, "on_each_pair's_order": {"agree": 1, "disagree": 0}, "mean_difference": 0.01, "mean_absolute_difference_as_percent_of_the_mean_size": 0.5, "mean_absolute_difference_in_changes_between_members_as_percent_of_their_mean_size": 5.4}}}, {"quantity": "a typical barrier, in eV", "methods_and_checks": ["Plane-wave PAW DFT in VASP 6.6.1, at Γ, in periodic amorphous cells with no surface, which a learned potential quenched or annealed and DFT relaxed. The learned potential PET-MAD searched the bonds, and r²SCAN+rVV10 repeated a few. The other methods are single points at its structures. A molecule H–Y splits across a bond M–X, to give M–Y and X–H. It reacts, with no second one to help it, and energies have no zero-point term. A top is a path's highest saddle, and its barrier counts from the lowest minimum found before it, inside the film. A lowest value is among the few bonds that DFT repeated, and a typical one is a mean over about three near the potential's median. Energies over the free gas include the strain of making room in a cell of fixed volume, which a surface would spare, and which can outweigh the bonds' own energies in a dense film or for a large molecule. At a metal, Y usually ends among several cations, of which M is only one and needn't be the nearest, so a film's different bonds can give much the same products. In a silicate X may have no second Si, so that the reaction there cuts no bridge between two Si. These reactions missed our thin check against measurements: the lowest energies of reaction were about 1.1 eV (530%) too low, the measured ones lay between our lowest and typical ones, and one of three orders was wrong. In small molecules all four functionals put such tops about 0.2 eV (15%) under CCSD(T)'s, so their agreement doesn't bound the error. A typical value is also unsure by about 0.2 eV (11 to 27%), from the choice of bonds. In films with a metal, a harder search moved values by up to 0.4 eV (about half their size), and a large molecule's typical ones by far more."], "members": [{"member": "P–O", "note": "It's over 3 bonds. A doubt at one of them: The path's stretches weren't all joined by saddles' own descents, so it may have a further hump. A doubt at one of them: The path's stretches weren't all joined by saddles' own descents, so it may have a further hump. The path's own end is only 0.15 eV under its top, so the way on to the products' lowest form may pass higher. A doubt at one of them: The path's stretches weren't all joined by saddles' own descents, so it may have a further hump.", "r²SCAN+rVV10": 2.26, "r²SCAN": 2.29, "rev-vdW-DF2": 2.13, "PBE0-D3(BJ)": 2.27}, {"member": "Si–O", "note": "It's over 3 bonds.", "r²SCAN+rVV10": 2.0, "r²SCAN": 2.0, "rev-vdW-DF2": 1.77, "PBE0-D3(BJ)": 2.02}], "agreement": {"margin": 0.1, "all methods": {"on_each_member's_sign": {"agree": 2, "disagree": 0}, "on_each_pair's_order": {"agree": 1, "disagree": 0}}, "r²SCAN against r²SCAN+rVV10": {"on_each_member's_sign": {"agree": 2, "disagree": 0}, "on_each_pair's_order": {"agree": 1, "disagree": 0}, "mean_difference": 0.015, "mean_absolute_difference_as_percent_of_the_mean_size": 0.7, "mean_absolute_difference_in_changes_between_members_as_percent_of_their_mean_size": 11.5}, "rev-vdW-DF2 against r²SCAN+rVV10": {"on_each_member's_sign": {"agree": 2, "disagree": 0}, "on_each_pair's_order": {"agree": 1, "disagree": 0}, "mean_difference": -0.18, "mean_absolute_difference_as_percent_of_the_mean_size": 8.5, "mean_absolute_difference_in_changes_between_members_as_percent_of_their_mean_size": 38.5}, "PBE0-D3(BJ) against r²SCAN+rVV10": {"on_each_member's_sign": {"agree": 2, "disagree": 0}, "on_each_pair's_order": {"agree": 1, "disagree": 0}, "mean_difference": 0.015, "mean_absolute_difference_as_percent_of_the_mean_size": 0.7, "mean_absolute_difference_in_changes_between_members_as_percent_of_their_mean_size": 3.8}}}, {"quantity": "a typical energy of reaction, in eV", "methods_and_checks": ["Plane-wave PAW DFT in VASP 6.6.1, at Γ, in periodic amorphous cells with no surface, which a learned potential quenched or annealed and DFT relaxed. The learned potential PET-MAD searched the bonds, and r²SCAN+rVV10 repeated a few. The other methods are single points at its structures. A molecule H–Y splits across a bond M–X, to give M–Y and X–H. It reacts, with no second one to help it, and energies have no zero-point term. A top is a path's highest saddle, and its barrier counts from the lowest minimum found before it, inside the film. A lowest value is among the few bonds that DFT repeated, and a typical one is a mean over about three near the potential's median. Energies over the free gas include the strain of making room in a cell of fixed volume, which a surface would spare, and which can outweigh the bonds' own energies in a dense film or for a large molecule. At a metal, Y usually ends among several cations, of which M is only one and needn't be the nearest, so a film's different bonds can give much the same products. In a silicate X may have no second Si, so that the reaction there cuts no bridge between two Si. These reactions missed our thin check against measurements: the lowest energies of reaction were about 1.1 eV (530%) too low, the measured ones lay between our lowest and typical ones, and one of three orders was wrong. In small molecules all four functionals put such tops about 0.2 eV (15%) under CCSD(T)'s, so their agreement doesn't bound the error. A typical value is also unsure by about 0.2 eV (11 to 27%), from the choice of bonds. In films with a metal, a harder search moved values by up to 0.4 eV (about half their size), and a large molecule's typical ones by far more."], "members": [{"member": "P–O", "note": "It's over 3 bonds.", "r²SCAN+rVV10": 0.76, "r²SCAN": 1.11, "rev-vdW-DF2": 0.73, "PBE0-D3(BJ)": 0.73}, {"member": "Si–O", "note": "It's over 3 bonds.", "r²SCAN+rVV10": 1.28, "r²SCAN": 1.64, "rev-vdW-DF2": 1.25, "PBE0-D3(BJ)": 1.25}], "agreement": {"margin": 0.1, "all methods": {"on_each_member's_sign": {"agree": 2, "disagree": 0}, "on_each_pair's_order": {"agree": 1, "disagree": 0}}, "r²SCAN against r²SCAN+rVV10": {"on_each_member's_sign": {"agree": 2, "disagree": 0}, "on_each_pair's_order": {"agree": 1, "disagree": 0}, "mean_difference": 0.355, "mean_absolute_difference_as_percent_of_the_mean_size": 34.8, "mean_absolute_difference_in_changes_between_members_as_percent_of_their_mean_size": 1.9}, "rev-vdW-DF2 against r²SCAN+rVV10": {"on_each_member's_sign": {"agree": 2, "disagree": 0}, "on_each_pair's_order": {"agree": 1, "disagree": 0}, "mean_difference": -0.03, "mean_absolute_difference_as_percent_of_the_mean_size": 2.9, "mean_absolute_difference_in_changes_between_members_as_percent_of_their_mean_size": 0.0}, "PBE0-D3(BJ) against r²SCAN+rVV10": {"on_each_member's_sign": {"agree": 2, "disagree": 0}, "on_each_pair's_order": {"agree": 1, "disagree": 0}, "mean_difference": -0.03, "mean_absolute_difference_as_percent_of_the_mean_size": 2.9, "mean_absolute_difference_in_changes_between_members_as_percent_of_their_mean_size": 0.0}}}]}